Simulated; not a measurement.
{"fragment": "WF6", "formula": "WF6", "covered_by": "Cl*, 8 in the cell, or 6.4 a nm²", "face": "tetragonal WSi₂(112)", "about": "Part of a network of reactions for the thermal atomic layer deposition of WSi2 on itself. The slab was cut from the crystal at rev-vdW-DF2's lattice (a = 3.226, c = 7.858 Å), and is 8.4 Å thick, with its lowest 57% of atoms held and Si outermost. In rev-vdW-DF2 it had the lowest surface energy of 19 endings of 9 low-index faces that aren't polar, each in its smallest cell, at chemical potentials midway between those of the film's equilibria with its two neighbouring solids. In rev-vdW-DF2's tests of this slab with Cl, CO and an adatom, a finer k-mesh than the energies' moved an energy of adsorption by up to 0.005 eV (0.3%), a wider cell (where the site was the same) by 0.04 eV (2.4%), and more held layers by 0.09 eV (5.5%), where the percentages are of those energies' mean size. Its outer atoms shift off their symmetric places, in patterns that lie within 0.02 eV a cell of one another. The film is taken to be this form of the crystal, though it may grow in another, or be amorphous.", "method": "Plane-wave PAW DFT in our DFT code. rev-vdW-DF2 made the structures and vibrations, from starts that learned potentials proposed, and r²SCAN+rVV10, optB88-vdW and RPBE are single points on those structures. optB88-vdW is close kin to rev-vdW-DF2, so their agreement shows little. RPBE has no dispersion, so it binds large fragments too weakly, to the slab and to each other. A star marks what is adsorbed. Energies are electronic, with no zero-point energy unless they say so. PET-MAD ran with D3 dispersion. The slab is W24Si60, with its lowest 48 atoms held, in a cell of 1.24 nm² by 27.5 Å, with a dipole correction. Its k-mesh is 2×2 shifted for structures and 3×3 for energies, which are extrapolated from a Gaussian smearing of 0.2 eV. Each energy had a search for lower electronic states. rev-vdW-DF2's also tested for a magnet, and the other methods have spin only where it found one. In a bond or a structure the slab's atoms are marked (s) and the layer's (l), and z is from the slab's highest atom under the layer alone. Atoms count as bonded within 1.22 times the sum of their covalent radii plus 0.1 Å, and hollows of different stacking aren't told apart. Wavenumbers are with the slab held still, so by the reduced mass the stretch of a bond to one of its atoms is too low, by up to about half where that atom is much the lighter. The layer is held still too, so the stretch of a heavy atom's bond to one of its light atoms can be several times too low. The layer's copies are spectators, and whatever the equation names is added to them. Every structure has that same count, which stay whole on the slab but are arranged anew, and its energy is taken against the layer alone, as its own search arranged it, which needn't be the lowest way. What is added can squeeze the spectators into the rest of a small cell, which can cost more than on a wide face at this coverage. Only a metal atom that is added, bare or in a complex, may bond to spectators, and not if one of its ligands is their like. Any other bond to one counts as another species, and so as another step. Whether such a layer would form, or last at a process's temperature, isn't tested here.", "the_layer_alone_in_rev-vdW-DF2": {"copies_by_their_bonds": {"Cl to 1 Si": 6, "Cl to 1 Si and 1 W": 2}, "it_rebuilds_the_face": "It moves atoms of the slab by up to about 1.3 Å."}, "known_errors": ["Against 9 binding energies of H, O and small molecules on Ru, Rh and Ir, derived from measurements, the mean absolute error was 0.33 eV (29% of the mean size) in rev-vdW-DF2, 0.49 (43%) in r²SCAN+rVV10, 0.33 (29%) in optB88-vdW and 0.29 (25%) in RPBE. In rev-vdW-DF2, all of them were too strong. RPBE's error is mostly that of NH₃ and two alkanes, which it binds too weakly or not at all. In rev-vdW-DF2, 7 differences between them of over 0.2 eV (0.61 on average) were 25% off, and 100% had the right sign. So rev-vdW-DF2 missed our pass mark (0.2 eV and 25%, with differences under 50% off and 85% right in sign). Trends between faces are barely tested. No measured case had a halogen, a precursor or a large ligand, or was on Mo or a compound.", "In all 26 whole reactions that were checked against tabulated enthalpies (of metal halides, carbonyls and RuO₄), all four methods put the way from the gaseous precursor to the film too far uphill, by a mean 1.6 to 1.9 eV a molecule (47% to 57% of the mean size). Their spread doesn't show this error, and how it's shared among the steps is unknown.", "That check is of clean faces. Among spectators only two values were checked, water's binding among O on Ru and CO's barrier to burning among O on Rh (with 0.44 of a layer, against the measured 0.5), and the mean absolute error was 0.18 eV (20% of the mean size) in rev-vdW-DF2, 0.33 (37%) in r²SCAN+rVV10, 0.18 (21%) in optB88-vdW and 0.27 (30%) in RPBE. These are too few for a pass.", "A lower arrangement may exist. A fragment that is no step's reactant has seldom had such a start.", "Of 161 random states and tops on covered faces, a search twice as long from another seed found one lower by over 0.1 eV for 29 (18%), by 1.12 eV at most, and only a higher one for 25. It found one for 1 of the 2 that had none.", "In 14 random cases with no spin in the narrower cells, VASP's r²SCAN+rVV10 gave the saddles' heights over their two ends within 0.008 eV of this program's on average (1.0% of their mean size), and 0.04 eV at worst."], "search": "The learned potential PET-MAD relaxed 112 starts, and then 192 changes to the lowest. The starts brought the free molecule down onto the layer or into a hole in it, or took its poses from the clean face, so a lower form may lie behind a barrier. Some were set aside, as one of the slab's atoms left its site (7 starts). Another learned potential relaxed the lowest again. DFT relaxed 4 of the proposed structures.", "reaction": "WF6(g) → WF6*", "its_energy_eV": {"covered": {"rev-vdW-DF2": -0.29, "r²SCAN+rVV10": -0.35, "optB88-vdW": -0.43, "RPBE": 0.24, "range": "0.67 eV, 205% of their mean size (0.14 eV without RPBE)", "signs": "differ, but only by RPBE's"}, "clean": {"rev-vdW-DF2": -0.97, "r²SCAN+rVV10": -1.44, "optB88-vdW": -1.13, "RPBE": -0.26}}, "rise_from_the_clean_face_eV": {"rev-vdW-DF2": 0.69, "r²SCAN+rVV10": 1.08, "optB88-vdW": 0.7, "RPBE": 0.5, "range": "0.58 eV, 78% of their mean size (0.39 eV without RPBE)", "signs": "agree"}, "in_rev-vdW-DF2": {"bonded": "it lies clear of the slab", "bonded_on_the_clean_face": "F to 1 Si (×2)", "bonds_to_the_slab_Å": "none, and the nearest contact is 3.46 Å", "own_bonds_Å": {"W1–F2": 1.86, "W1–F3": 1.85, "W1–F4": 1.85, "W1–F5": 1.86, "W1–F6": 1.86, "W1–F7": 1.86}, "bader_charge_e": -0.13, "bader_charges_e": {"W1": 3.32, "F2": -0.57, "F3": -0.57, "F4": -0.56, "F5": -0.57, "F6": -0.57, "F7": -0.6}, "work_function_eV": {"the_layer_alone": 5.46, "with_it": 5.68}, "wavenumbers_cm-1": "16 20 23 32 42 61 138 138 146 234 237 239 288 289 292 624 629 663 672 672 695", "to_the_nearest_spectators_Å": ["F7–Cl(l) 3.05", "F7–Cl(l) 3.21", "F2–Cl(l) 3.61"], "structure_Å": "W1 0.00 0.00 3.85; F2 -1.35 -1.26 3.64; F3 -1.27 1.33 4.06; F4 0.02 -0.29 5.68; F5 1.26 -1.34 3.61; F6 1.36 1.25 4.02; F7 -0.01 0.29 2.00; Cl(l) 0.80 -2.10 0.29; Cl(l) -0.24 3.44 1.43; Cl(l) -0.57 -4.37 1.99"}, "notes": ["WF6* is bound differently on the clean face (F to 1 Si (×2)), so the two faces' values are of unlike states."], "doubts": ["Some of these results are doubtful; see the notes after them."], "notes_on_the_results": {"doubts": ["WF6*, with the layer, moves an atom of the slab by about 1.35 Å, so it doesn't simply lie on the face as that was cut."]}, "run_times": ["a search for a fragment's layers with the learned potential PET-MAD (102 atoms): 2,910 s on 16 vCPUs (AMD EPYC).", "anneals by molecular dynamics, and relaxations with a learned potential, and not DFT (92 atoms): 104 s on one shared H100.", "relaxations with a learned potential, and not DFT, 2 runs (92 to 99 atoms): 2 to 9 s each on one shared H100.", "rev-vdW-DF2 relaxation of a slab in our DFT code, 8 runs (92 to 99 atoms): 60 to 870 s each on 16 vCPUs (AMD EPYC, Intel Xeon).", "rev-vdW-DF2 single point on a slab in our DFT code, with a search for lower electronic states, 4 runs (92 to 99 atoms): 41 to 539 s each on 16 vCPUs (AMD EPYC, Intel Xeon).", "a search for a fragment's poses with the learned potential PET-MAD (91 atoms): 800 s on 16 vCPUs (AMD EPYC).", "a search for a fragment's poses among spectators with the learned potential PET-MAD (99 atoms): 978 s on 16 vCPUs (Intel Xeon).", "r²SCAN+rVV10 single point on a slab in our DFT code, with a search for lower electronic states, 2 runs (92 to 99 atoms): 149 to 210 s each on 16 vCPUs (AMD EPYC, Intel Xeon).", "optB88-vdW single point on a slab in our DFT code, with a search for lower electronic states, 2 runs (92 to 99 atoms): 55 to 195 s each on 16 vCPUs (Intel Xeon).", "RPBE single point on a slab in our DFT code, with a search for lower electronic states, 2 runs (92 to 99 atoms): 40 to 43 s each on 16 vCPUs (AMD EPYC, Intel Xeon).", "rev-vdW-DF2 force constants of an adsorbate by finite differences in our DFT code, 2 runs (99 atoms): 327 to 636 s each on 16 vCPUs (AMD EPYC, Intel Xeon)."]}